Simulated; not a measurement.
{"formula": "Ce3AmV4O16", "space_group": "P-4m2", "property": "band gap", "method": {"name": "HSE06, without phonons or spin–orbit coupling", "program": "our DFT code", "known_error": "We have no test on such magnets, and in our tests on four magnetic dioxides of actinides HSE06 missed the measured gap by 0.3 eV on average."}, "notes": ["Whether the gap is direct is left open, since the calculated cell is nearly 2 copies of a smaller one, whose bands it folds together.", "With americium this gap may depend on the code: in our one test, of its diiodide, VASP's was 0.4 eV narrower than our DFT code's.", "HSE06 with spin–orbit coupling isn't set up here for magnets.", "Spin–orbit coupling, which is left out, splits a partly filled f shell, and may change this gap markedly.", "The remaining notes are on the crystal's structure and ground state.", "Nearly all the compounds of Am from which the hull is built are copies of like elements' compounds, so a missing competing phase is likelier than usual.", "A partly filled 5f shell has several states in r²SCAN, and a calculation can end in one that is up to 0.1 eV per atom above the lowest, with another gap and another ranking of the magnetic orders. In our tests against measurement, r²SCAN bound trivalent americium too weakly, by about 0.8 eV for each Am atom, and tetravalent by 0.4. So it can make americium divalent where it really isn't.", "The ground state's moments on americium are the spins alone, without the orbital moments that spin–orbit coupling brings. In trivalent americium, the usual kind, the orbital moment cancels the spin, so americium may really have no moment.", "r²SCAN+U can choose the wrong magnetic order, or give one to a crystal that really has none."], "caution": "Some of these results are doubtful; see the notes after them.", "structure": {"cell": {"a": 7.37, "c": 6.485}, "sites": [["Ce", "1a", 0, 0, 0], ["Ce", "2g", 0, 0.5, 0.2495], ["Am", "1c", 0.5, 0.5, 0.5], ["V", "1b", 0.5, 0.5, 0], ["V", "1d", 0, 0, 0.5], ["V", "2g", 0, 0.5, 0.7487], ["O", "4j", 0.1786, 0, 0.6684], ["O", "4j", 0.3211, 0, 0.0821], ["O", "4k", 0.1794, 0.5, 0.581], ["O", "4k", 0.3208, 0.5, 0.1683]], "relaxed_in": "r²SCAN+U (U = 1 eV on Ce and 1 eV on V)", "starting_structure": "a guess, made by putting other elements into another crystal's structure, with its cell estimated from like compounds, by learned potentials and a fit to DFT's volumes"}, "values": {"band_gap_eV": 1.81, "gap_type": null, "least_direct_gap_eV": null, "band_gap_with_spin_orbit_eV": null, "sizes_of_the_largest_moments_within_atomic_spheres_μB": {"Am": 5.5, "Ce": 0.94}}, "ground_state": {"method": "r²SCAN+U", "program": "our DFT code", "energy_above_hull_meV_per_atom": 0, "band_gap_eV": 0.0, "band_gap_with_spin_orbit_eV": 0.0, "magnetic_order": "ferromagnetic", "kind_of_order_is_decided_in_this_method": false}, "notes_on_the_results": {"notes": ["HSE06's state is the lower of two that were found with the d or f orbitals filled differently, by 2 meV per atom.", "The structure was relaxed as a metal's, since r²SCAN+U leaves it no gap.", "The remaining notes are on the crystal's structure and ground state.", "The magnetic order is undecided, since the lowest states are too close to rank with confidence.", "A distortion to a lower symmetry shifts atoms by up to 0.01 Å, which is averaged out in the structure that is given.", "The ground state's Fermi level lies about 0.2 eV above a gap of about 0.4 eV, with 3 electrons between them for every 24 atoms, and less than 0.1 eV below a gap of about 0.4 eV, with 1 hole between them for every 24 atoms. r²SCAN puts the filled 5f levels of americium too high and the empty ones too low, which can close a gap, and then makes its magnetic order unreliable.", "The crystal comes out as a metal with its U, which suits insulators: a U favours moments, and an order of charges or orbitals that would open a gap can be missed."]}, "run_times": {"this_property": ["Our DFT code, HSE06 single point with band energies (24 atoms, 54 k-points, bands at 4 k-points, spin-polarised): 2.9 h on 16 vCPUs (Intel Xeon).", "Our DFT code, HSE06 single point with band energies, 2 runs (24 atoms, 54 k-points, spin-polarised): 12 min (bands at 7 k-points) and 15 min (bands at 4 k-points) on 32 vCPUs (Intel Xeon).", "Our DFT code, PBEsol+U single point, with its SCF unconverged, 2 runs (24 atoms, 8 k-points, spin-polarised): 11 min each on 4 vCPUs (Intel Xeon).", "Our DFT code, PBEsol+U single point (24 atoms, 8 k-points, spin-polarised): 8.2 min on 16 vCPUs (Intel Xeon).", "Our DFT code, PBEsol+U single point (24 atoms, 8 k-points, spin-polarised): 40 s on 4 vCPUs (Intel Xeon).", "Our DFT code, PBEsol+U search for the lowest filling of the orbitals (24 atoms, 8 k-points, spin-polarised, light settings): 6.1 min on 4 vCPUs (Intel Xeon).", "Together these used 65 vCPU-hours."]}}